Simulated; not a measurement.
{"step": "Si3H8* → SiH3SiH2SiH2* + H*", "covered_by": "(CH3)3CN*, 4 in the cell, or 2.4 a nm²", "face": "tetragonal MoSi₂(112)", "about": "Part of a network of reactions for the thermal atomic layer deposition of MoSi2 on itself. The slab was cut from the crystal at rev-vdW-DF2's lattice (a = 3.215, c = 7.867 Å), and is 8.3 Å thick, with its lowest 57% of atoms held and Si outermost. In rev-vdW-DF2 it had the lowest surface energy of 19 endings of 9 low-index faces that aren't polar, each in its smallest cell, at chemical potentials midway between those of the film's equilibria with its two neighbouring solids. In rev-vdW-DF2's tests of this slab with Cl, CO and an adatom, a finer k-mesh than the energies' moved an energy of adsorption by up to 0.02 eV (1.8%), a wider cell (where the site was the same) by 0.03 eV (2.3%), and more held layers by 0.09 eV (7.4%), where the percentages are of those energies' mean size. Its outer atoms shift off their symmetric places, in patterns that lie within 0.02 eV a cell of one another. The film is taken to be this form of the crystal, though it may grow in another, or be amorphous.", "method": "Plane-wave PAW DFT in our DFT code. rev-vdW-DF2 made the structures and vibrations, from starts that learned potentials proposed, and r²SCAN+rVV10, optB88-vdW and RPBE are single points on those structures. optB88-vdW is close kin to rev-vdW-DF2, so their agreement shows little. RPBE has no dispersion, so it binds large fragments too weakly, to the slab and to each other. A star marks what is adsorbed. Energies are electronic, with no zero-point energy unless they say so. PET-MAD ran with D3 dispersion. The slab is Mo32Si80, with its lowest 64 atoms held, in a cell of 1.65 nm² by 30 Å, with a dipole correction. Its k-mesh is 2×2 shifted for structures and 2×2 shifted for energies, which are extrapolated from a Gaussian smearing of 0.2 eV. Each energy had a search for lower electronic states. rev-vdW-DF2's also tested for a magnet, and the other methods have spin only where it found one. In a bond or a structure the slab's atoms are marked (s) and the layer's (l), and z is from the slab's highest atom under the layer alone. Atoms count as bonded within 1.22 times the sum of their covalent radii plus 0.1 Å, and hollows of different stacking aren't told apart. Wavenumbers are with the slab held still, so by the reduced mass the stretch of a bond to one of its atoms is too low, by up to about half where that atom is much the lighter. The layer is held still too, so the stretch of a heavy atom's bond to one of its light atoms can be several times too low. The layer's copies are spectators, and whatever the equation names is added to them. Every structure has that same count, which stay whole on the slab but are arranged anew, and its energy is taken against the layer alone, as its own search arranged it, which needn't be the lowest way. What is added can squeeze the spectators into the rest of a small cell, which can cost more than on a wide face at this coverage. Only a metal atom that is added, bare or in a complex, may bond to spectators, and not if one of its ligands is their like. Any other bond to one counts as another species, and so as another step. Whether such a layer would form, or last at a process's temperature, isn't tested here. Each reactant and product is at its lowest found, in a cell of its own with the whole layer. But Si3H8* was sought by landing the free molecule, so a lower form may lie behind a barrier. A path may pass through such a form, and the values still count from the given one.", "the_layer_alone_in_rev-vdW-DF2": {"copies_by_their_bonds": {"N to 1 Mo and 2 Si": 4}}, "search": "The learned potential PET-MAD began 18 scans and 40 guesses with the bonds half made, tried tops in 96 further arrangements of the spectators, and refined the lowest. DFT tried 3 of its lowest paths, and a lower one may exist. Moves between sites, of the spectators too, are taken to be faster than the step.", "known_errors": ["Against 15 barriers of small molecules on Ru, Rh, Ir and NiAl, derived from measurements (three are those of functionals that match molecular beams, one of them RPBE), the mean absolute error was 0.41 eV (46% of the mean size) in rev-vdW-DF2, 0.50 (55%) in r²SCAN+rVV10, 0.35 (39%) in optB88-vdW and 0.16 (18%) in RPBE. On average rev-vdW-DF2 put the 7 from the gas 0.56 eV (77%) too low, the 5 splittings on the surface 0.29 eV (31%) too low and the 3 recombinations 0.28 eV (22%) too high. In rev-vdW-DF2, 29 differences between them of over 0.2 eV (0.87 on average) were 58% off, and 86% had the right sign. So rev-vdW-DF2 missed our pass mark (0.2 eV and 25%, with differences under 50% off and 85% right in sign). RPBE met it. Trends between faces are barely tested. No measured case had a halogen, a precursor or a large ligand, or was on Mo or a silicide.", "That check is of clean faces. Among spectators only two values were checked, water's binding among O on Ru and CO's barrier to burning among O on Rh (with 0.44 of a layer, against the measured 0.5), and the mean absolute error was 0.18 eV (20% of the mean size) in rev-vdW-DF2, 0.33 (37%) in r²SCAN+rVV10, 0.18 (21%) in optB88-vdW and 0.27 (30%) in RPBE. These are too few for a pass.", "A lower arrangement may exist. A fragment that is no step's reactant has seldom had such a start.", "Of 161 random states and tops on covered faces, a search twice as long from another seed found one lower by over 0.1 eV for 29 (18%), by 1.12 eV at most, and only a higher one for 25. It found one for 1 of the 2 that had none.", "In 14 random cases with no spin in the narrower cells, VASP's r²SCAN+rVV10 gave the saddles' heights over their two ends within 0.008 eV of this program's on average (1.0% of their mean size), and 0.04 eV at worst."], "outcome": "The top is a saddle that was converged on DFT's forces, with a negative curvature along its mode. DFT relaxations from its two sides gave the structures before and after it. Those could stop at 0.05 eV/Å, so either may be a shelf and no true minimum.", "top_above_the_reactants_eV": {"covered": {"rev-vdW-DF2": 0.92, "r²SCAN+rVV10": 0.9, "optB88-vdW": 0.97, "RPBE": 1.4, "range": "0.50 eV, 48% of their mean size (0.07 eV without RPBE)"}, "clean": {"rev-vdW-DF2": 0.3, "r²SCAN+rVV10": 0.32, "optB88-vdW": 0.39, "RPBE": 0.46}}, "top_above_the_free_molecule_eV": {"covered": {"rev-vdW-DF2": 0.51, "r²SCAN+rVV10": 0.51, "optB88-vdW": 0.4, "RPBE": 1.67, "range": "1.27 eV, 164% of their mean size (0.11 eV without RPBE)", "signs": "agree"}, "clean": {"rev-vdW-DF2": -0.24, "r²SCAN+rVV10": -0.21, "optB88-vdW": -0.25, "RPBE": 0.74}}, "top_above_the_products_eV": {"covered": {"rev-vdW-DF2": 1.72, "r²SCAN+rVV10": 1.88, "optB88-vdW": 1.73, "RPBE": 1.66, "range": "0.22 eV, 13% of their mean size (0.16 eV without RPBE)"}, "clean": {"rev-vdW-DF2": 1.46, "r²SCAN+rVV10": 1.65, "optB88-vdW": 1.53, "RPBE": 1.6}}, "reaction_energy_eV": {"covered": {"rev-vdW-DF2": -0.8, "r²SCAN+rVV10": -0.98, "optB88-vdW": -0.76, "RPBE": -0.26, "range": "0.72 eV, 103% of their mean size (0.22 eV without RPBE)", "signs": "agree"}, "clean": {"rev-vdW-DF2": -1.16, "r²SCAN+rVV10": -1.33, "optB88-vdW": -1.14, "RPBE": -1.14}}, "rise_of_the_top_from_the_clean_face_eV": {"rev-vdW-DF2": 0.75, "r²SCAN+rVV10": 0.72, "optB88-vdW": 0.66, "RPBE": 0.93, "range": "0.27 eV, 35% of their mean size (0.09 eV without RPBE)", "signs": "agree"}, "rates": {"about": "By transition-state theory, at kT/h over the highest in free energy of the top and the two sides, with no tunnelling, diffusion or count of equivalent paths. Where two fragments meet, a constant is per site, and is to be multiplied by both coverages. The adsorbate's atoms vibrate harmonically on a rigid slab, with imaginary modes and those under 50 cm⁻¹ raised to that, which understates the entropy of what is loosely bound. They leave out the layer's own vibrations and the entropy of its arrangements.", "°C": [200, 300, 400], "forward": {"rev-vdW-DF2_zero_point_change_to_the_top_eV": -0.06, "rev-vdW-DF2_prefactor_over_the_top_at_300_°C_per_s": "1.4e+11", "log10_rate_constant_per_s": {"rev-vdW-DF2": [2.0, 3.6, 4.7], "r²SCAN+rVV10": [2.2, 3.7, 4.8], "optB88-vdW": [1.5, 3.2, 4.4], "RPBE": [-3.0, -0.6, 1.2], "range": [5.2, 4.3, 3.6], "range_without_RPBE": [0.7, 0.5, 0.4]}}, "backward": {"rev-vdW-DF2_zero_point_change_to_the_top_eV": -0.07, "rev-vdW-DF2_prefactor_over_the_top_at_300_°C_per_s": "5.0e+12", "log10_rate_constant_per_s": {"rev-vdW-DF2": [-4.9, -1.8, 0.4], "r²SCAN+rVV10": [-6.6, -3.2, -0.8], "optB88-vdW": [-5.0, -1.9, 0.3], "RPBE": [-4.3, -1.3, 0.8], "range": [2.3, 1.9, 1.6], "range_without_RPBE": [1.7, 1.4, 1.2]}}, "from_the_gas": {"about": "Of an ideal gas that is trapped at every collision, and then either leaves or takes this step, on 15 sites a nm². It assumes a free way to where the path begins, which may be a ready hole in the layer, so the real chance may be orders of magnitude lower.", "collisions_per_site_and_s_at_10_Pa": [8400.0, 7600.0, 7000.0], "log10_chance_per_collision_if_the_way_in_is_free": {"rev-vdW-DF2": [-10.7, -9.7, -8.9], "r²SCAN+rVV10": [-10.8, -9.8, -9.0], "optB88-vdW": [-9.6, -8.8, -8.2], "RPBE": [-23.1, -19.9, -17.6], "range": [13.5, 11.1, 9.4], "range_without_RPBE": [1.2, 1.0, 0.8]}}}, "in_rev-vdW-DF2": {"apart": {"Si3H8*": "it lies clear of the slab", "H*": "H to 1 Si", "SiH3SiH2SiH2*": "Si to 1 Si"}, "along_the_path": {"before": {"eV_against_the_top_on_the_structures_mesh": -0.89, "parting_Si8–H11_Å": 1.5, "bonded": "it lies clear of the slab"}, "top": {"eV_against_the_top_on_the_structures_mesh": 0.0, "parting_Si8–H11_Å": 1.64, "bonded": "Si to 1 Si"}, "after": {"eV_against_the_top_on_the_structures_mesh": -0.53, "parting_Si8–H11_Å": 2.68, "bonded": "Si to 1 Si; H to 1 Si"}}, "at_the_top": {"bonds_to_the_slab_Å": {"Si8–Si(s)": [2.72]}, "own_bonds_Å": {"Si1–H2": 1.5, "Si1–H3": 1.5, "Si1–H4": 1.5, "Si1–Si5": 2.35, "Si5–H6": 1.5, "Si5–H7": 1.5, "Si5–Si8": 2.38, "Si8–H9": 1.51, "Si8–H10": 1.49, "Si8–H11": 1.64}, "bader_charge_e": -0.28, "bader_charges_e": {"Si1": 1.84, "Si5": 1.19, "Si8": 1.78}, "work_function_eV": {"the_layer_alone": 3.35, "with_it": 3.97}, "wavenumbers_cm-1": "206i 34 55 86 102 114 164 197 282 348 375 390 422 456 498 644 662 716 785 851 882 898 907 919 923 1154 2023 2090 2103 2125 2134 2137 2194", "to_the_nearest_spectators_Å": ["Si8–H(l) 2.81", "Si8–H(l) 2.82", "Si8–H(l) 2.85"], "structure_Å": "Si1 0.00 0.00 6.31; H2 0.24 0.49 7.70; H3 0.70 -1.32 6.16; H4 -1.47 -0.26 6.16; Si5 0.72 1.50 4.64; H6 0.23 2.87 4.99; H7 2.22 1.55 4.72; Si8 -0.15 0.46 2.68; H9 0.38 -0.87 3.18; H10 -1.58 0.43 3.09; H11 -0.10 1.68 1.58; Si(s) -0.21 -0.63 0.19; H(l) 2.49 -0.21 2.00; H(l) -1.19 -2.14 2.31; H(l) -2.13 2.51 2.64"}}, "notes": ["Some of the clean face's values are from a cell of another width.", "In RPBE the reactant lies above the free molecule at this structure, so barriers and rates from that state mean little there."], "run_times": ["a search for a fragment's layers with the learned potential PET-MAD (224 atoms): 6,146 s on 16 vCPUs (AMD EPYC).", "anneals by molecular dynamics, and relaxations with a learned potential, and not DFT (168 atoms): 145 s on one shared H100.", "relaxations with a learned potential, and not DFT (168 atoms): 2 s on one shared H100.", "rev-vdW-DF2 relaxation of a slab in our DFT code, 2 runs (168 atoms): 158 to 233 s each on 16 vCPUs (AMD EPYC).", "rev-vdW-DF2 single point on a slab in our DFT code, with a search for lower electronic states, 4 runs (168 to 179 atoms): 95 to 275 s each on 16 vCPUs (AMD EPYC, Intel Xeon).", "a search for a fragment's poses with the learned potential PET-MAD (123 atoms): 617 s on 16 vCPUs (AMD EPYC).", "a search for a step's saddles with the learned potential PET-MAD, 2 runs (123 to 179 atoms): 1,895 to 4,010 s each on 16 vCPUs (AMD EPYC).", "a search for a fragment's poses among spectators with the learned potential PET-MAD (179 atoms): 843 s on 16 vCPUs (Intel Xeon).", "rev-vdW-DF2 search for a saddle and its ends in our DFT code, with the learned potential PET-MAD choosing the steps (179 atoms): 3,434 s on 16 vCPUs (Intel Xeon).", "r²SCAN+rVV10 single point on a slab in our DFT code, with a search for lower electronic states, 2 runs (168 to 179 atoms): 254 to 425 s each on 16 vCPUs (AMD EPYC, Intel Xeon).", "optB88-vdW single point on a slab in our DFT code, with a search for lower electronic states, 2 runs (168 to 179 atoms): 47 to 49 s each on 16 vCPUs (AMD EPYC).", "RPBE single point on a slab in our DFT code, with a search for lower electronic states, 2 runs (168 to 179 atoms): 55 to 81 s each on 16 vCPUs (Intel Xeon).", "rev-vdW-DF2 force constants of an adsorbate by finite differences in our DFT code, 2 runs (179 atoms): 761 to 850 s each on 16 vCPUs (AMD EPYC)."]}